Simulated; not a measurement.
{"formula": "Na3As", "space_group": "P6_3/mmc", "property": "effective masses", "method": {"name": "r²SCAN without spin–orbit coupling or phonons, as the bare bands' conductivity masses, averaged over each edge's carriers at 300 K", "program": "The DFT code and BoltzTraP2 26.3.1", "known_error": "In our tests against HSE06 with spin–orbit coupling, r²SCAN's mean masses were 8% off for the electrons of 12 semiconductors and 13% off for the holes of nine, which were mostly too light."}, "notes": ["A carrier's mass is the harmonic mean over directions.", "The distance to the next band is the least at one k-point, among the states within 0.1 eV of the edge.", "Spin–orbit coupling splits a degenerate valence top, and can make the holes' density-of-states mass lighter."], "structure": {"cell": {"a": 5.04, "c": 8.976}, "sites": [["Na", "2b", 0, 0, 0.25], ["Na", "4f", "1/3", "2/3", 0.5808], ["As", "2c", "1/3", "2/3", 0.25]], "relaxed_in": "r²SCAN", "starting_structure": "a calculated one from the Materials Project"}, "values": {"electron_mass_mₑ": 0.11, "electron_density_of_states_mass_mₑ": 0.1, "effective_density_of_conduction_states_at_300_K_per_cm3": 8.5e+17, "conduction_bottom_at": "Γ", "distance_to_the_next_conduction_band_eV": 2.02, "hole_mass_mₑ": 1.8, "hole_masses_by_direction_mₑ": {"in the ab plane": 1.4, "along c": 5.1}, "hole_density_of_states_mass_mₑ": 3.9, "effective_density_of_valence_states_at_300_K_per_cm3": 1.9e+20, "valence_top_at": "Γ", "distance_to_the_next_valence_band_eV": 0.0}, "ground_state": {"method": "r²SCAN", "program": "dft", "energy_above_hull_meV_per_atom": 0, "magnetic_order": "none"}, "notes_on_the_results": {"notes": ["Two bands meet at the valence top.", "The remaining notes are on the crystal's structure and ground state.", "At its size, the gap in r²SCAN is typically 20 to 40% too narrow, by our tests, and can be under half the real one."]}, "run_times": {"this_property": ["r²SCAN single point with band energies, 4 runs (8 atoms, 144 k-points): from 8 s (bands at 31 k-points) to 14 s (bands at 106 k-points) on 4 vCPUs (AMD EPYC), summing to 43 s.", "r²SCAN single point with band energies, 2 runs (8 atoms, 144 k-points, bands at 320 k-points): 8 to 9 s each on 16 vCPUs (AMD EPYC).", "BoltzTraP2, band interpolation and Boltzmann transport (8 atoms, 6 bands, 247 irreducible k-points): 17 s on 4 vCPUs (Intel Xeon).", "Together these used 8.5 vCPU-minutes."]}}